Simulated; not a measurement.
{"formula": "Ti7WN8", "space_group": "Fm-3m", "property": "core-level shift in X-ray photoemission", "of": {"line": "N 1s", "reference": "TiN, in space group 225"}, "method": {"name": "r²SCAN without spin–orbit coupling, with a core electron lifted to the Fermi level on one atom in a supercell of 64 atoms, and the valence electrons relaxed (ΔSCF). Our own script subtracts the reference crystal's result", "program": "VASP 6.6.1", "known_error": "In our tests on 43 lines of metals it missed the measured shifts by 0.3 eV on average, and Pd's and Pt's in intermetallics were about 0.6 too high."}, "notes": ["The sites of N are numbered as the structure lists them, and a value without a site is the mean over its atoms.", "A positive shift is a higher binding energy than the reference's. The initial-state part is from the level's depth in the ground state, and the screening part is positive where the hole is screened less well than in the reference. Satellites, vibrations and surfaces are left out.", "The level's depth is from the crystal's own cell, and the screening part from two runs of the supercell with the same settings, with the hole and without. There the hole's atom is a species of its own, and the others may have softer PAW files.", "The reference was calculated at its measured structure."], "values": {"binding_energy_from_the_fermi_level_eV": 397.39, "binding_energy_shift_eV": 0.22, "initial_state_part_eV": 0.22, "screening_part_eV": 0.0, "binding_energy_from_the_fermi_level_by_site_eV": {"N1": 397.19, "N2": 397.46}, "binding_energy_shift_by_site_eV": {"N1": 0.02, "N2": 0.29}, "initial_state_part_by_site_eV": {"N1": 0.02, "N2": 0.28}, "screening_part_by_site_eV": {"N1": -0.01, "N2": 0.01}, "counted_from": "the Fermi level", "reference_counted_from": "the Fermi level"}, "structure": {"cell": {"a": 8.484}, "sites": [["Ti", "4a", 0, 0, 0], ["Ti", "24d", 0, 0.25, 0.25], ["W", "4b", 0.5, 0.5, 0.5], ["N", "8c", 0.25, 0.25, 0.25], ["N", "24e", 0.247, 0, 0]], "relaxed_in": "r²SCAN", "starting_structure": "an ordered model of a disordered alloy, made by putting other elements into a structure from the Materials Project or the Crystallography Open Database and relaxing it with the learned potential PET-OMat"}, "ground_state": {"method": "r²SCAN", "program": "our DFT code", "energy_above_hull_meV_per_atom": 53, "magnetic_order": "none"}, "run_times": {"this_property": ["VASP, r²SCAN ground state with its core levels, 2 runs: 46 s (2 atoms, 22×22×22 k-mesh) and 2.5 min (16 atoms, 9×9×9 k-mesh) on 16 vCPUs (AMD EPYC).", "VASP, r²SCAN ΔSCF core-level binding energy from a ground state and a core-hole run, 3 runs: from 6.1 min (54 atoms, 4×4×4 k-mesh) to 14 min (64 atoms, 54 k-points) on 16 vCPUs (AMD EPYC), summing to 31 min.", "Together these used 9.2 vCPU-hours.", "Its runs, timed or not, include those on its reference."]}}